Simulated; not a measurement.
{"formula": "Cu4MnSi2S7", "space_group": "C2", "property": "infrared spectrum", "method": {"name": "r²SCAN, from the harmonic vibrations at Γ and the Born charges, with those charges from Berry phases, and with the electronic permittivity in PBEsol+U (U = 3.9 eV on Mn)", "program": "dft", "known_error": "In our tests of r²SCAN on 200 measured infrared and Raman lines of 41 crystals, half of the frequencies were within 1.6% and nine in ten within 7%, soft ones worst, but no intensity was compared with a measurement; none of those tests was on a magnet."}, "notes": ["By symmetry, the optical modes are 19A + 20B, seen in both Raman and infrared spectra.", "Only a few kinds of bond are examined in naming a mode's motion, so it may also stretch others.", "The magnetic order has less symmetry than the atoms, and the modes are averaged over its domains, so any splitting that it causes is left out.", "The lines are at their harmonic, transverse frequencies. Stability away from Γ wasn't calculated. Intensities are areas, averaged over directions and for a mole of the formula as it's written. A relative one has the largest as 100. Brackets give the direction of the field that is absorbed. Only the main shares of the kinetic energy are given.", "The remaining notes are on the crystal's structure and ground state.", "r²SCAN can choose the wrong magnetic order, or give one to a crystal that really has none."], "caution": "Some of these results are doubtful; see the notes after them.", "values": {"infrared_active_lines": 39, "strongest_line_cm-1": 525, "its_intensity_km_per_mol": 1053, "total_intensity_km_per_mol": 4225, "highest_polar_longitudinal_frequency_cm-1": 551, "lines": [{"frequency_cm-1": 67, "symmetry": "A (∥ b)", "relative_intensity": 0, "raman_active": true, "kinetic_energy": "Cu 63%, S 21%"}, {"frequency_cm-1": 72, "symmetry": "B (⊥ b)", "relative_intensity": 0, "raman_active": true, "kinetic_energy": "Cu 60%, Mn 22%, S 18%"}, {"frequency_cm-1": 79, "symmetry": "A (∥ b)", "relative_intensity": 0, "raman_active": true, "kinetic_energy": "Cu 81%, S 18%"}, {"frequency_cm-1": 83, "symmetry": "B (⊥ b)", "relative_intensity": 0, "raman_active": true, "kinetic_energy": "Cu 80%, S 15%"}, {"frequency_cm-1": 84, "symmetry": "A (∥ b)", "relative_intensity": 0, "raman_active": true, "kinetic_energy": "Cu 80%"}, {"frequency_cm-1": 89, "symmetry": "B (⊥ b)", "relative_intensity": 0, "raman_active": true, "kinetic_energy": "Cu 55%, Mn 26%, S 19%"}, {"frequency_cm-1": 99, "symmetry": "A (∥ b)", "relative_intensity": 0, "raman_active": true, "kinetic_energy": "Cu 88%"}, {"frequency_cm-1": 106, "symmetry": "B (⊥ b)", "relative_intensity": 0, "raman_active": true, "kinetic_energy": "Cu 49%, Mn 29%"}, {"frequency_cm-1": 112, "symmetry": "A (∥ b)", "relative_intensity": 0, "raman_active": true, "kinetic_energy": "Cu 86%"}, {"frequency_cm-1": 115, "symmetry": "B (⊥ b)", "relative_intensity": 0, "raman_active": true, "kinetic_energy": "Cu 65%, Mn 16%"}, {"frequency_cm-1": 118, "symmetry": "A (∥ b)", "relative_intensity": 0, "raman_active": true, "kinetic_energy": "Cu 52%, Mn 28%"}, {"frequency_cm-1": 128, "symmetry": "B (⊥ b)", "relative_intensity": 0, "raman_active": true, "kinetic_energy": "Cu 69%"}, {"frequency_cm-1": 169, "symmetry": "B (⊥ b)", "relative_intensity": 3, "raman_active": true, "kinetic_energy": "Cu 49%, S 32%, Si 17%"}, {"frequency_cm-1": 192, "symmetry": "B (⊥ b)", "relative_intensity": 5, "raman_active": true, "kinetic_energy": "S 36%, Cu 26%, Mn 23%"}, {"frequency_cm-1": 192, "symmetry": "A (∥ b)", "relative_intensity": 0, "raman_active": true, "kinetic_energy": "S 49%, Si 25%, Cu 25%"}, {"frequency_cm-1": 193, "symmetry": "A (∥ b)", "relative_intensity": 7, "raman_active": true, "kinetic_energy": "S 38%, Cu 29%, Mn 19%"}, {"frequency_cm-1": 204, "symmetry": "B (⊥ b)", "relative_intensity": 0, "raman_active": true, "kinetic_energy": "S 47%, Si 33%, Cu 16%"}, {"frequency_cm-1": 232, "symmetry": "A (∥ b)", "relative_intensity": 0, "raman_active": true, "kinetic_energy": "S 62%, Si 35%"}, {"frequency_cm-1": 261, "symmetry": "B (⊥ b)", "relative_intensity": 0, "raman_active": true, "kinetic_energy": "S 84%"}, {"frequency_cm-1": 264, "symmetry": "A (∥ b)", "relative_intensity": 5, "raman_active": true, "kinetic_energy": "S 86%"}, {"frequency_cm-1": 273, "symmetry": "A (∥ b)", "relative_intensity": 0, "raman_active": true, "kinetic_energy": "S 88%"}, {"frequency_cm-1": 276, "symmetry": "B (⊥ b)", "relative_intensity": 9, "raman_active": true, "kinetic_energy": "S 86%"}, {"frequency_cm-1": 279, "symmetry": "B (⊥ b)", "relative_intensity": 5, "raman_active": true, "kinetic_energy": "S 83%"}, {"frequency_cm-1": 281, "symmetry": "B (⊥ b)", "relative_intensity": 12, "raman_active": true, "kinetic_energy": "S 90%"}, {"frequency_cm-1": 286, "symmetry": "A (∥ b)", "relative_intensity": 3, "raman_active": true, "kinetic_energy": "S 87%"}, {"frequency_cm-1": 299, "symmetry": "B (⊥ b)", "relative_intensity": 0, "raman_active": true, "kinetic_energy": "S 87%"}, {"frequency_cm-1": 302, "symmetry": "A (∥ b)", "relative_intensity": 3, "raman_active": true, "kinetic_energy": "S 88%"}, {"frequency_cm-1": 308, "symmetry": "A (∥ b)", "relative_intensity": 4, "raman_active": true, "kinetic_energy": "S 89%"}, {"frequency_cm-1": 312, "symmetry": "B (⊥ b)", "relative_intensity": 13, "raman_active": true, "kinetic_energy": "S 78%"}, {"frequency_cm-1": 320, "symmetry": "B (⊥ b)", "relative_intensity": 8, "raman_active": true, "kinetic_energy": "S 83%"}, {"frequency_cm-1": 328, "symmetry": "A (∥ b)", "relative_intensity": 11, "raman_active": true, "kinetic_energy": "S 81%"}, {"frequency_cm-1": 363, "symmetry": "A (∥ b)", "relative_intensity": 2, "raman_active": true, "kinetic_energy": "S 91%"}, {"frequency_cm-1": 368, "symmetry": "B (⊥ b)", "relative_intensity": 11, "raman_active": true, "kinetic_energy": "S 89%", "motion": "stretches Si–S"}, {"frequency_cm-1": 422, "symmetry": "B (⊥ b)", "relative_intensity": 74, "raman_active": true, "kinetic_energy": "S 59%, Si 40%", "motion": "stretches Si–S"}, {"frequency_cm-1": 464, "symmetry": "A (∥ b)", "relative_intensity": 14, "raman_active": true, "kinetic_energy": "Si 55%, S 45%", "motion": "stretches Si–S"}, {"frequency_cm-1": 499, "symmetry": "B (⊥ b)", "relative_intensity": 32, "raman_active": true, "kinetic_energy": "Si 59%, S 41%", "motion": "stretches Si–S"}, {"frequency_cm-1": 504, "symmetry": "A (∥ b)", "relative_intensity": 61, "raman_active": true, "kinetic_energy": "Si 63%, S 37%", "motion": "stretches Si–S"}, {"frequency_cm-1": 525, "symmetry": "B (⊥ b)", "relative_intensity": 100, "raman_active": true, "kinetic_energy": "Si 60%, S 40%", "motion": "stretches Si–S"}, {"frequency_cm-1": 536, "symmetry": "A (∥ b)", "relative_intensity": 15, "raman_active": true, "kinetic_energy": "Si 61%, S 39%", "motion": "stretches Si–S"}]}, "structure": {"cell": {"a": 11.522, "b": 5.324, "c": 8.298, "beta": 99.52}, "sites": [["Cu", "4c", 0.1403, -0.0003, 0.4359], ["Cu", "4c", 0.2091, 0.5, 0.1424], ["Mn", "2a", 0, 0.0166, 0], ["Si", "4c", 0.077, 0.5215, 0.7108], ["S", "2b", 0, 0.2788, 0.5], ["S", "4c", 0.0645, 0.7381, 0.2262], ["S", "4c", 0.1471, 0.2765, 0.9074], ["S", "4c", 0.215, 0.741, 0.6469]], "relaxed_in": "r²SCAN", "starting_structure": "a guess, made by putting other elements into another crystal's structure, and relaxing or resizing it with learned potentials"}, "ground_state": {"method": "r²SCAN", "program": "dft", "energy_above_hull_meV_per_atom": 0, "magnetic_order": "antiferromagnetic"}, "notes_on_the_results": {"notes": ["Those differ slightly, which adds to the error of any difference between the runs, and can by itself fail a check.", "HSE06 gave no electronic permittivity. The response to a field didn't converge with the k-points of our usual mesh, and no finer one was run. So PBEsol stood in for HSE06, with a U of 3.9 eV on Mn. In our tests PBEsol+U's value was 8 to 34% above HSE06's in seven magnets, and 81% in one with a narrow gap, so it doesn't compare well with another crystal's in HSE06.", "The Born charges, as means over directions and each element's atoms, are 0.63 for Cu, 2.17 for Mn, 3.11 for Si and −1.56 for S. A line's dipole needn't follow from the mean Born charges, since their principal values run from 1.64 to 2.45 for Mn and from −2.78 to −0.74 for S.", "The remaining notes are on the crystal's structure and ground state.", "Without a U, the gap in r²SCAN of a compound with moments on an open d shell can be several times too narrow."]}, "run_times": {"this_property": ["r²SCAN finite-difference Γ-point phonons with their ground state (28 atoms, 36 k-points, spin-polarised): 14 min on 16 vCPUs (AMD EPYC).", "r²SCAN single point with Berry-phase polarisation, 85 runs (28 atoms, 60 k-points, spin-polarised): 26 s to 2.7 min each on 16 vCPUs, summing to 99 min.", "HSE06 single point (28 atoms, 12 k-points, spin-polarised): 79 s on 16 vCPUs (Intel Xeon).", "HSE06 DFPT permittivity and Born charges with their ground state (28 atoms, 12 k-points, spin-polarised): 51 min on 32 vCPUs (Intel Xeon).", "PBEsol+U single point, 2 runs (28 atoms, spin-polarised): 16 s (18 k-points) and 81 s (90 k-points) on 16 vCPUs.", "PBEsol+U single point with band energies, 2 runs (28 atoms, 90 k-points, spin-polarised): 24 s (bands at 7 k-points) and 2.8 min (bands at 109 k-points) on 16 vCPUs.", "PBEsol+U DFPT permittivity and Born charges with their ground state (28 atoms, 12 k-points, spin-polarised): 4.3 min on 16 vCPUs (Intel Xeon).", "PBEsol+U DFPT permittivity and Born charges with their ground state (28 atoms, 60 k-points, further k-points of its own for the field's response, spin-polarised): 3.5 min on 16 vCPUs (AMD EPYC).", "Together these used 61 vCPU-hours."]}}